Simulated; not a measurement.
{"fragment": "RuF4", "formula": "RuF4", "covered_by": "F*, 12 in the cell, or 11.2 a nm²", "face": "RuAl(100)", "about": "Part of a network of reactions for the thermal atomic layer deposition of RuAl on itself. The slab was cut from the crystal at rev-vdW-DF2's lattice (a = 2.993 Å), and is 8.8 Å thick, with its lowest 57% of atoms held and Al outermost. In rev-vdW-DF2 it had the lowest surface energy of 8 endings of 5 low-index faces that aren't polar, each in its smallest cell, at chemical potentials midway between those of the film's equilibria with its two neighbouring solids. In rev-vdW-DF2's tests of this slab with Cl, CO and an adatom, a finer k-mesh than the energies' moved an energy of adsorption by up to 0.02 eV (0.9%), a wider cell (where the site was the same) by 0.02 eV (0.9%), and more held layers by 0.02 eV (1.2%), where the percentages are of those energies' mean size.", "method": "Plane-wave PAW DFT in our DFT code. rev-vdW-DF2 made the structures and vibrations, from starts that learned potentials proposed, and r²SCAN+rVV10, optB88-vdW and RPBE are single points on those structures. optB88-vdW is close kin to rev-vdW-DF2, so their agreement shows little. RPBE has no dispersion, so it binds large fragments too weakly, to the slab and to each other. A star marks what is adsorbed. Energies are electronic, with no zero-point energy unless they say so. PET-MAD ran with D3 dispersion. The slab is Al48Ru36, with its lowest 48 atoms held, in a cell of 1.07 nm² by 25 Å, with a dipole correction. Its k-mesh is 2×2 shifted for structures and 3×3 for energies, which are extrapolated from a Gaussian smearing of 0.2 eV. Each energy had a search for lower electronic states. rev-vdW-DF2's also tested for a magnet, and the other methods have spin only where it found one. In a bond or a structure the slab's atoms are marked (s) and the layer's (l), and z is from the slab's highest atom under the layer alone. Atoms count as bonded within 1.22 times the sum of their covalent radii plus 0.1 Å, and hollows of different stacking aren't told apart. Wavenumbers are with the slab held still, so by the reduced mass the stretch of a bond to one of its atoms is too low, by up to about half where that atom is much the lighter. The layer is held still too, so the stretch of a heavy atom's bond to one of its light atoms can be several times too low. The layer's copies are spectators, and whatever the equation names is added to them. Every structure has that same count, which stay whole on the slab but are arranged anew, and its energy is taken against the layer alone, as its own search arranged it, which needn't be the lowest way. What is added can squeeze the spectators into the rest of a small cell, which can cost more than on a wide face at this coverage. Only a metal atom that is added, bare or in a complex, may bond to spectators, and not if one of its ligands is their like. Any other bond to one counts as another species, and so as another step. Whether such a layer would form, or last at a process's temperature, isn't tested here.", "the_layer_alone_in_rev-vdW-DF2": {"copies_by_their_bonds": {"F to 2 Al": 9, "F to 1 Al": 3}, "it_rebuilds_the_face": "It moves atoms of the slab by up to about 0.9 Å."}, "known_errors": ["Against 9 binding energies of H, O and small molecules on Ru, Rh and Ir, derived from measurements, the mean absolute error was 0.33 eV (29% of the mean size) in rev-vdW-DF2, 0.49 (43%) in r²SCAN+rVV10, 0.33 (29%) in optB88-vdW and 0.29 (25%) in RPBE. In rev-vdW-DF2, all of them were too strong. RPBE's error is mostly that of NH₃ and two alkanes, which it binds too weakly or not at all. In rev-vdW-DF2, 7 differences between them of over 0.2 eV (0.61 on average) were 25% off, and 100% had the right sign. So rev-vdW-DF2 missed our pass mark (0.2 eV and 25%, with differences under 50% off and 85% right in sign). Trends between faces are barely tested. No measured case had a halogen, a precursor or a large ligand, or was on Mo or a compound.", "In all 26 whole reactions that were checked against tabulated enthalpies (of metal halides, carbonyls and RuO₄), all four methods put the way from the gaseous precursor to the film too far uphill, by a mean 1.6 to 1.9 eV a molecule (47% to 57% of the mean size). Their spread doesn't show this error, and how it's shared among the steps is unknown.", "That check is of clean faces. Among spectators only two values were checked, water's binding among O on Ru and CO's barrier to burning among O on Rh (with 0.44 of a layer, against the measured 0.5), and the mean absolute error was 0.18 eV (20% of the mean size) in rev-vdW-DF2, 0.33 (37%) in r²SCAN+rVV10, 0.18 (21%) in optB88-vdW and 0.27 (30%) in RPBE. These are too few for a pass.", "A lower arrangement may exist. A fragment that is no step's reactant has seldom had such a start.", "Of 161 random states and tops on covered faces, a search twice as long from another seed found one lower by over 0.1 eV for 29 (18%), by 1.12 eV at most, and only a higher one for 25. It found one for 1 of the 2 that had none.", "In 14 random cases with no spin in the narrower cells, VASP's r²SCAN+rVV10 gave the saddles' heights over their two ends within 0.008 eV of this program's on average (1.0% of their mean size), and 0.04 eV at worst."], "search": "The learned potential PET-MAD relaxed 68 starts, and then 32 changes to the lowest. Some were set aside, as it bonded to a spectator (23 starts); it broke up (1 start). Another learned potential relaxed the lowest again. DFT relaxed 2 of the proposed structures.", "reaction": "RuF4(g) → RuF4*", "its_energy_eV": {"covered": {"rev-vdW-DF2": -4.95, "r²SCAN+rVV10": -5.55, "optB88-vdW": -5.28, "RPBE": -2.6, "range": "2.95 eV, 64% of their mean size (0.60 eV without RPBE)", "signs": "agree"}, "clean": {"rev-vdW-DF2": -8.38, "r²SCAN+rVV10": -8.49, "optB88-vdW": -8.62, "RPBE": -7.14}}, "rise_from_the_clean_face_eV": {"rev-vdW-DF2": 3.44, "r²SCAN+rVV10": 2.94, "optB88-vdW": 3.34, "RPBE": 4.54, "range": "1.60 eV, 45% of their mean size (0.50 eV without RPBE)", "signs": "agree"}, "in_rev-vdW-DF2": {"bonded": "Ru to 4 Al and 1 Ru; F to 1 Al (×4)", "bonded_on_the_clean_face": "Ru to 4 Al and 1 Ru; F to 1 Al (×4)", "bonds_to_the_slab_Å": {"Ru1–Al(s)": [2.62, 2.62, 2.87, 2.88], "Ru1–Ru(s)": [2.92], "F2–Al(s)": [1.8], "F3–Al(s)": [1.8], "F4–Al(s)": [1.78], "F5–Al(s)": [1.78]}, "own_bonds_Å": {"Ru1–F2": 2.06, "Ru1–F3": 2.06, "Ru1–F4": 2.07, "Ru1–F5": 2.07}, "bader_charge_e": -2.54, "bader_charges_e": {"Ru1": 0.58, "F2": -0.78, "F3": -0.78, "F4": -0.78, "F5": -0.78}, "work_function_eV": {"the_layer_alone": 6.3, "with_it": 5.75}, "to_the_nearest_spectators_Å": ["F2–F(l) 2.39", "F3–F(l) 2.39", "F4–F(l) 2.76"], "structure_Å": "Ru1 0.00 0.00 0.87; F2 1.95 0.65 1.01; F3 0.15 -2.05 1.01; F4 -1.99 -0.56 0.94; F5 -0.25 2.05 0.94; Ru(s) 0.31 -0.21 -2.03; Al(s) -0.17 1.98 -0.84; Al(s) 2.41 0.25 -0.67; Al(s) -1.89 -0.61 -0.84; Al(s) 0.70 -2.32 -0.67; F(l) 3.71 -0.76 0.21; F(l) 2.13 -3.14 0.21; F(l) -4.73 -0.22 0.84"}, "doubts": ["Some of these results are doubtful; see the notes after them."], "notes_on_the_results": {"doubts": ["RuF4*, with the layer, moves an atom of the slab by about 1.17 Å, so it doesn't simply lie on the face as that was cut."]}, "run_times": ["a search for a fragment's layers with the learned potential PET-MAD (109 atoms): 2,915 s on 16 vCPUs (AMD EPYC).", "anneals by molecular dynamics, and relaxations with a learned potential, and not DFT (96 atoms): 116 s on one shared H100.", "relaxations with a learned potential, and not DFT, 2 runs (96 to 101 atoms): 2 s each on one shared H100.", "rev-vdW-DF2 relaxation of a slab in our DFT code, 7 runs (96 to 101 atoms): 59 to 436 s each on 16 vCPUs (AMD EPYC, Intel Xeon).", "rev-vdW-DF2 single point on a slab in our DFT code, with a search for lower electronic states, 3 runs (96 to 101 atoms): 20 to 693 s each on 16 vCPUs (AMD EPYC, Intel Xeon).", "a search for a fragment's poses with the learned potential PET-MAD (89 atoms): 409 s on 16 vCPUs (AMD EPYC).", "a search for a fragment's poses among spectators with the learned potential PET-MAD (101 atoms): 340 s on 16 vCPUs (Intel Xeon).", "r²SCAN+rVV10 single point on a slab in our DFT code, with a search for lower electronic states, 2 runs (96 to 101 atoms): 154 to 307 s each on 16 vCPUs (AMD EPYC, Intel Xeon).", "optB88-vdW single point on a slab in our DFT code, with a search for lower electronic states, 2 runs (96 to 101 atoms): 72 to 184 s each on 16 vCPUs (AMD EPYC, Intel Xeon).", "RPBE single point on a slab in our DFT code, with a search for lower electronic states, 2 runs (96 to 101 atoms): 34 to 43 s each on 16 vCPUs (AMD EPYC).", "rev-vdW-DF2 force constants of an adsorbate by finite differences in our DFT code (101 atoms): 359 s on 16 vCPUs (AMD EPYC)."]}